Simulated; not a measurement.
{"fragment": "HF", "formula": "HF", "face": "θ-CuAl₂(101)", "about": "Part of a network of reactions for the thermal atomic layer deposition of CuAl2 on itself. The slab was cut from the crystal at rev-vdW-DF2's lattice (a = 6.044, c = 4.870 Å), and is 6.3 Å thick, with its lowest 42% of atoms held and Al and Cu outermost. In rev-vdW-DF2 its surface energy is 20% above that of the lowest face that was tried, (001), at chemical potentials midway between those of the film's equilibria with its two neighbouring solids. In rev-vdW-DF2's tests of this slab with Cl, CO and an adatom, a finer k-mesh than the energies' moved an energy of adsorption by up to 0.03 eV (2.5%), a wider cell (where the site was the same) by 0.01 eV (1.1%), and more held layers by 0.11 eV (10.4%), where the percentages are of those energies' mean size. By rev-vdW-DF2's static energies this ending would take up more Al even at the film's Al-poor limit, so a lone fragment here binds to a face that would probably be partly covered. The film is taken to be this form of the crystal, though it may grow in another, or be amorphous.", "method": "Plane-wave PAW DFT. rev-vdW-DF2 made the structures and vibrations, from starts that learned potentials proposed, and r²SCAN+rVV10, optB88-vdW and RPBE are single points on those structures. optB88-vdW is close kin to rev-vdW-DF2, so their agreement shows little, and RPBE has no dispersion, so it binds large fragments too weakly. A star marks what is adsorbed. Each fragment is alone in its cell on a clean face, where a film that grows is crowded and rough. Energies are electronic, with no zero-point energy unless they say so. The slab is Al48Cu24, with its lowest 30 atoms held, in a cell of 1.41 nm² by 22.5 Å, with a dipole correction. Its k-mesh is 2×2 shifted for structures and 3×3 shifted for energies, which are extrapolated from a Gaussian smearing of 0.2 eV. Each energy had a search for lower electronic states. rev-vdW-DF2's also tested for a magnet, and the other methods have spin only where it found one. Free molecules and solids were relaxed in rev-vdW-DF2 too, in cells and meshes of their own, and each method has one cutoff for them and the slab. Atoms count as bonded within 1.22 times the sum of their covalent radii plus 0.1 Å, and hollows of different stacking aren't told apart. Wavenumbers are with the slab held still, so by the reduced mass the stretch of a bond to one of its atoms is too low, by up to about half where that atom is much the lighter.", "search": "The learned potential PET-MAD relaxed 32 starts, which were made by docking it at random sites. It then tried 16 changes to the lowest. Another learned potential relaxed 48 more starts. DFT relaxed 5 of the proposed structures.", "known_errors": ["Against 9 binding energies of H, O and small molecules on Ru, Rh and Ir, derived from measurements, the mean absolute error was 0.33 eV (29% of the mean size) in rev-vdW-DF2, 0.49 (43%) in r²SCAN+rVV10, 0.33 (29%) in optB88-vdW and 0.29 (25%) in RPBE. In rev-vdW-DF2, all of them were too strong. RPBE's error is mostly that of NH₃ and two alkanes, which it binds too weakly or not at all. In rev-vdW-DF2, 7 differences between them of over 0.2 eV (0.61 on average) were 25% off, and 100% had the right sign. So rev-vdW-DF2 missed our pass mark (0.2 eV and 25%, with differences under 50% off and 85% right in sign). Trends between faces are barely tested. No measured case had a halogen, a precursor or a large ligand, or was on Mo or a compound.", "A random 75 early fragments were searched again, about three times as hard and from another seed. In rev-vdW-DF2 that found a state over 0.1 eV lower (3% of a mean formation energy) in 6 of them, by at most 0.8 eV. The larger ones among them had had about 50 to 65 starts on PET-MAD, where later ones have 112."], "first_starts_that_became_something_else_on_PET-MAD": {"F* + H*": 1}, "adsorption_energy_eV": {"reaction": "HF(g) → HF*", "rev-vdW-DF2": -0.26, "r²SCAN+rVV10": -0.27, "optB88-vdW": -0.27, "RPBE": -0.06, "range": "0.21 eV, 98% of their mean size (0.01 eV without RPBE)", "signs": "agree"}, "desorption": {"about": "Whole, by detailed balance with an ideal gas, assuming that every collision sticks with no barrier, on 15 sites a nm². It may react sooner. The adsorbate's atoms vibrate harmonically on a rigid slab, with imaginary modes and those under 50 cm⁻¹ raised to that, which understates the entropy of what is loosely bound.", "°C": [200, 300, 400], "rev-vdW-DF2_zero_point_change_on_adsorbing_eV": 0.02, "free_energy_of_adsorption_at_10_Pa_eV": {"rev-vdW-DF2": [0.68, 0.87, 1.06], "r²SCAN+rVV10": [0.68, 0.87, 1.06], "optB88-vdW": [0.67, 0.87, 1.06], "RPBE": [0.88, 1.07, 1.26]}, "log10_rate_constant_per_s": {"rev-vdW-DF2": [11.5, 11.9, 12.2], "r²SCAN+rVV10": [11.5, 11.9, 12.1], "optB88-vdW": [11.4, 11.8, 12.1], "RPBE": [13.7, 13.7, 13.7], "range": [2.3, 1.9, 1.6], "range_without_RPBE": [0.1, 0.1, 0.1]}}, "in_rev-vdW-DF2": {"bonded": "no bond to the slab", "bonds_to_the_slab_Å": "none, and the nearest contact is 2.49 Å", "own_bonds_Å": {"F1–H2": 0.96}, "bader_charge_e": -0.14, "bader_charges_e": {"F1": -0.77, "H2": 0.63}, "work_function_eV": {"clean": 4.6, "with_it": 4.73}, "largest_move_of_a_slab_atom_Å": 0.11, "wavenumbers_cm-1": "46 69 102 336 500 3268", "poses_and_their_eV_above_it_on_the_structures_mesh": [["no bond to the slab", 0.0], ["no bond to the slab", 0.06]], "structure_Å": "F1 0.00 0.00 1.84; H2 0.74 0.36 1.34"}, "run_times": ["a search for a fragment's poses with the learned potential PET-MAD (74 atoms): 133 s on 16 vCPUs (AMD EPYC).", "relaxations with a learned potential, and not DFT (74 atoms): 10 s on one shared H100.", "rev-vdW-DF2 relaxation of a slab, 6 runs (72 to 74 atoms): 53 to 202 s each on 16 vCPUs (AMD EPYC, Intel Xeon).", "rev-vdW-DF2 single point on a slab, with a search for lower electronic states, 3 runs (72 to 74 atoms): 18 to 276 s each on 16 vCPUs (AMD EPYC, Intel Xeon).", "r²SCAN+rVV10 single point on a slab, with a search for lower electronic states, 2 runs (72 to 74 atoms): 152 to 257 s each on 16 vCPUs (Intel Xeon).", "optB88-vdW single point on a slab, with a search for lower electronic states, 2 runs (72 to 74 atoms): 28 to 73 s each on 16 vCPUs (AMD EPYC, Intel Xeon).", "RPBE single point on a slab, with a search for lower electronic states, 2 runs (72 to 74 atoms): 21 to 90 s each on 16 vCPUs (AMD EPYC, Intel Xeon).", "rev-vdW-DF2 force constants of an adsorbate by finite differences in the DFT code (74 atoms): 127 s on 16 vCPUs (AMD EPYC)."]}